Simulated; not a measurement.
{"formula": "VNi2Pt8", "space_group": "C2/m", "property": "magnetic ground state among collinear orders", "method": {"name": "r²SCAN", "program": "dft", "known_error": "On metals of V to Ni other than oxides and halides in our tests, it told rightly whether a magnet has a net moment or is an antiferromagnet in 82 of 96, made strong magnets' net moments 14% too large on average, and gave moments to 13 of 22 that have no magnetic order. Its competing phases and elements may have used any of our builds. Put on one zero, their energies agreed within 0.13 meV per atom in nine of ten, but about one magnetic run in fifty ended in another state."}, "notes": ["The moments are spins alone, and a site's is that within a sphere whose radius is about 0.4 of its atom's shortest bond.", "A label such as Pt1 counts that element's sites, in the structure's order.", "The values with spin–orbit coupling rest on a further run, with no atom moved and the spins started along c. All the others leave it out.", "Moments that are too large can reverse the polarisation's sign, as they do in iron.", "In our tests r²SCAN made most magnetic metals' net moments too large, a few by over half. A weak moment can be several times too large, and even a large one may not be real."], "caution": "Some of these results are doubtful; see the notes after them.", "values": {"magnetic_order": "ferrimagnetic", "kind_of_order_is_decided_in_this_method": true, "net_moment_μB_per_formula_unit": 1.85, "magnetisation_T": 0.14, "site_moments_μB": {"V": -1.3, "Ni": 0.96, "Pt1": 0.22, "Pt2": 0.17, "Pt3": 0.2, "Pt4": 0.19}, "spin_polarisation_at_fermi_level_percent": -38, "with_spin_orbit": {"sizes_of_spin_moments_μB": {"V": 1.24, "Ni": 0.9, "Pt": 0.18}, "net_spin_moment_μB_per_formula_unit": 1.67}, "without_it_on_the_same_k_points": {"sizes_of_spin_moments_μB": {"V": 1.3, "Ni": 0.95, "Pt": 0.19}, "net_spin_moment_μB_per_formula_unit": 1.81}, "list_of_orders": [{"order": "the ground state's order (spins opposed in none of the Ni–Ni pairs at 2.77 Å, all of the Ni–V pairs at 3.85 Å and all at 4.72 Å)", "energy_meV_per_magnetic_atom": 0}, {"order": "spins opposed in none of the Ni–Ni pairs at 2.77 Å, all of the Ni–V pairs at 3.85 Å and none at 4.72 Å (0.8 μB on V)", "energy_meV_per_magnetic_atom": 21}, {"order": "spins opposed in none of the Ni–Ni pairs at 2.77 Å, none of the Ni–V pairs at 3.85 Å and all at 4.72 Å (0.9 μB on V)", "energy_meV_per_magnetic_atom": 22}, {"order": "spins opposed in all of the Ni–Ni pairs at 2.77 Å, none of the Ni–V pairs at 3.85 Å and all at 4.72 Å", "energy_meV_per_magnetic_atom": 23}]}, "structure": {"cell": {"a": 13.822, "b": 3.89, "c": 6.132, "beta": 106.24}, "sites": [["V", "2a", 0, 0, 0], ["Ni", "4i", 0.2761, 0, 0.366], ["Pt", "4i", 0.0977, 0, 0.4488], ["Pt", "4i", 0.1815, 0, 0.9174], ["Pt", "4i", 0.3633, 0, 0.8143], ["Pt", "4i", 0.4527, 0, 0.2721]], "relaxed_in": "r²SCAN", "starting_structure": "a calculated one from the Alexandria database"}, "ground_state": {"method": "r²SCAN", "program": "dft", "energy_above_hull_meV_per_atom": 32}, "notes_on_the_results": {"notes": ["By their coarse meshes of k-points, the list's energies can be several meV off.", "The polarisation is averaged over about 0.1 eV, and is negative since it favours the minority spin.", "Spins are parallel out to 2.77 Å, and opposed in all of the Ni–V pairs at 3.85 Å and in none of the Ni–Ni pairs at 3.89 Å.", "This is the lowest state found from 13 collinear starts. The list's distances and energies, per V or Ni atom, are from rougher runs with fewer k-points, on the structure relaxed from parallel spins. Some spins of a parallel start turned over by themselves, so there is no relaxed parallel state to compare with. The list leaves out further states, from +23 up."]}}